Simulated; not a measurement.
{"formula": "SrCa3Sn4O12", "space_group": "Pm", "property": "spin–orbit splittings at the band edges", "method": {"name": "r²SCAN with spin–orbit coupling", "program": "dft", "known_error": "In our tests on 11 semiconductors with no atom heavier than tellurium, r²SCAN's split-off energies were typically 5% under the measured ones (in Carrier and Wei, arXiv:cond-mat/0403409), while its gaps are usually too narrow, and its spin splittings have had only one test against measurement (Sakano et al., arXiv:1205.3005)."}, "notes": ["The bands, and so the gap, were made self-consistent with spin–orbit coupling, with no atom moved.", "Coordinates of k are in the reciprocal axes of the conventional cell.", "The remaining notes are on the crystal's structure and ground state.", "The gap in r²SCAN is typically 20 to 30% too narrow, by our tests."], "structure": {"cell": {"a": 5.567, "b": 7.949, "c": 5.7, "beta": 90.04}, "sites": [["Sr", "1a", -0.0007, 0, 0.0026], ["Ca", "1a", 0.474, 0, 0.4919], ["Ca", "1b", 0.5001, 0.5, 0.5897], ["Ca", "1b", 0.9777, 0.5, 0.0977], ["Sn", "2c", 0.4888, 0.2528, 0.0423], ["Sn", "2c", 0.9898, 0.252, 0.5448], ["O", "1a", 0.5668, 0, 0.0809], ["O", "1a", 0.8897, 0, 0.561], ["O", "1b", 0.0889, 0.5, 0.5109], ["O", "1b", 0.3877, 0.5, 1.0008], ["O", "2c", 0.1962, 0.2086, 0.2527], ["O", "2c", 0.2927, 0.1997, 0.7427], ["O", "2c", 0.6938, 0.305, 0.3367], ["O", "2c", 0.7903, 0.3024, 0.8414]], "relaxed_in": "r²SCAN", "starting_structure": "a calculated one from the Materials Project"}, "values": {"r²SCAN_gap_without_the_coupling_eV": 3.04, "r²SCAN_gap_with_the_coupling_eV": 3.05, "valence_top_at": "near k = (0.49, 0, 0.49)", "conduction_bottom_at": "Γ", "valence_spin_splitting_meV": 1, "valence_spin_splitting_coefficient_α_eV_Å": "under 0.05", "conduction_spin_splitting_meV": 0, "conduction_spin_splitting_coefficient_α_eV_Å": "under 0.05"}, "ground_state": {"method": "r²SCAN", "program": "dft", "energy_above_hull_meV_per_atom": 8, "magnetic_order": "none"}, "notes_on_the_results": {"notes": ["Without the coupling, neither edge is a threefold level that lies clear of the other bands, so no split-off energy is given.", "Spins at the valence edge: the band's two branches lie within 1 meV of each other. Near the zone-boundary point k = (0.5, 0, −0.5) they have no splitting that is linear in k, or one with a coefficient under 0.05 eV Å. The fit gives about 0.030, which is too small to be resolved here.", "Spins at the conduction edge: the band's two branches lie within 1 meV of each other. Near Γ they have no splitting that is linear in k, or one with a coefficient under 0.05 eV Å."]}, "run_times": {"this_property": ["r²SCAN+SOC single point with band energies (20 atoms, 36 k-points, with a search for the band edges over many further k-points): 1.7 min on 16 vCPUs (AMD EPYC)."]}}